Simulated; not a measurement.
{"formula": "MgHgCd2Se4", "space_group": "I-42m", "property": "point defect", "of": {"defect": "Li on Mg's site"}, "method": {"name": "DD-RSH-CAM supercell at one k-point, with the atoms held where r²SCAN+rVV10 left them after a search in PBEsol, and corrected for its size", "program": "VASP 6.6.1, with our DFT code for the band gap and the permittivities, and pydefect 0.10.1 for the correction", "known_error": "Four deep acceptors' levels were 0.4 to 1.2 eV deeper than measured."}, "notes": ["Charges from +3 to −1 were calculated, in a supercell of 48 atoms whose images lie 11.3 Å apart. There, at one k-point, VASP relaxed 14 defect structures with PBEsol, and then, with r²SCAN+rVV10, the best at each charge that the defect held. A relaxation stops, often at its first step in the second functional, once it is predicted to gain under 4 meV more in the first or 8 meV in the second, and that gain is counted. One that runs out of steps may have up to 50 meV left. The size correction (after Kumagai and Oba) uses a static permittivity of 10.7 to 11.7 by axis.", "VASP then ran DD-RSH-CAM on four of the defect's structures and on the perfect cell, with the atoms held. Those are the states that were stable in r²SCAN or might become so, and the hybrid hasn't tested any other charge. The valence-band top is the perfect cell's highest level, moved by r²SCAN's step from its k-point to the true top, and the gap of 2.1 eV is DD-RSH-CAM's by our DFT code. These values leave out spin–orbit coupling, which narrows the ground state's gap by 0.10 eV. DD-RSH-CAM's share of exact exchange falls from 100% at short range to 15% at long range, which is the inverse of the crystal's electronic permittivity, and is half way between at 0.4 Å.", "This Li has no valence electron left to give once the defect's charge is −1, so at +1 the further holes are on the host's atoms, some of which may have formed a new bond. Only the nearest neighbours are listed, so longer bonds may be left out.", "The remaining notes are on the crystal's structure and ground state.", "Without spin–orbit coupling, a narrow gap in r²SCAN+rVV10 of a compound of Sb, Te, Hg or Tl can be too wide as well as too narrow.", "With spin–orbit coupling a gap in r²SCAN+rVV10 is usually too narrow, so it needn't be nearer the real one than the gap without."], "values": {"host_band_gap_eV": 2.11, "stable_charges": [1, -1], "transition_levels": [{"charges": "+1/-1", "above_valence_band_eV": 0.76, "below_conduction_band_eV": 1.35}]}, "structure": {"cell": {"a": 6.058, "c": 12.169}, "sites": [["Mg", "2a", 0, 0, 0], ["Hg", "2b", 0, 0, 0.5], ["Cd", "4d", 0, 0.5, 0.25], ["Se", "8i", 0.2423, 0.2423, 0.1232]], "relaxed_in": "r²SCAN+rVV10", "starting_structure": "a calculated one from the Alexandria database"}, "ground_state": {"method": "r²SCAN+rVV10", "program": "our DFT code", "energy_above_hull_meV_per_atom": 18, "magnetic_order": "none"}, "notes_on_the_results": {"notes": ["As the Fermi level rises through the gap, the defect's charge goes from +1 to −1. (+1/−1) lies 0.76 eV above the valence-band top and 1.35 eV below the conduction-band bottom. It takes more than one electron at once (negative U), and there the charge 0 lies 0.47 eV higher.", "Counting from the valence-band top, the study from r²SCAN+rVV10's energies, in HSE06's gap of 1.6 eV, has (+1/−1) at 0.33 eV. That puts (+1/−1) 1.27 eV below HSE06's conduction-band bottom.", "At a charge of −1, it has 4 Se at 2.49 Å, where Mg had 4 Se at 2.56 Å. At a charge of +1, it has 4 Se at 2.40 to 2.54 Å, where Mg had 4 Se at 2.56 Å, and lies 0.4 Å off the site, and 2 Se atoms have moved 0.9 Å off their sites."]}, "run_times": {"this_property": ["Our DFT code, r²SCAN DFPT permittivity and Born charges with their ground state (8 atoms, 5×5×5 k-mesh, 10×10×10 k-mesh for the field's response in a reduced basis): 3.2 min on 16 vCPUs (AMD EPYC).", "Our DFT code, RPA@r²SCAN dielectric matrix at one q-point with its ground state (8 atoms, 4 k-points, 931 empty bands, 150 eV screening cutoff): 14 s on 16 vCPUs (AMD EPYC).", "Our DFT code, DD-RSH-CAM single point (8 atoms, 75 k-points): 47 s on 16 vCPUs (Intel Xeon).", "Our DFT code, r²SCAN single point, 2 runs (8 atoms): 10 s (75 k-points) and 16 s (200 k-points) on 4 vCPUs (Intel Xeon).", "Our DFT code, r²SCAN single point with band energies, 3 runs (8 atoms, 75 k-points): from 11 s (bands at 3 k-points) to 28 s (bands at 49 k-points) on 4 vCPUs (Intel Xeon), summing to 54 s.", "Our DFT code, HSE06 single point (8 atoms, 75 k-points): 32 s on 16 vCPUs (Intel Xeon).", "Our DFT code, r²SCAN DFPT Γ-point phonons, permittivity and Born charges with their ground state (8 atoms, 5×5×5 k-mesh, 10×10×10 k-mesh for the field's response in a reduced basis): 21 min on 16 vCPUs (Intel Xeon).", "pydefect, finite-size charge corrections, 19 runs: 2 to 3 s each on 4 vCPUs (AMD EPYC), summing to 40 s.", "Its runs, timed or not, include those on the perfect crystal, and the semilocal search for the defect's structures."]}}